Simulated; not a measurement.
{"formula": "K2PbF4", "space_group": "Pbam", "property": "electric field gradients and quadrupole couplings", "method": {"name": "r²SCAN", "program": "dft", "known_error": "In our tests on 74 crystals, 83 quadrupole couplings of various elements lay typically 10% from the measured ones, and within 25% four times in five, though small ones can be far off."}, "notes": ["The gradients are for atoms at rest. Vzz is the tensor's principal value of largest size. A coupling is the size of eQVzz/h, for the isotope's tabulated quadrupole moment Q (Stone, IAEA, INDC(NDS)-0833, 2021). A site's number counts its element's sites in the structure's order.", "Spin–orbit coupling is left out, which can move the gradients at and beside Pb. In our tests it moved some heavy elements' by next to nothing, and Bi's in Bi₂Se₃ by over half.", "We haven't compared a gradient at Pb with measurement, so the known error doesn't cover it.", "The remaining notes are on the crystal's structure and ground state.", "Without spin–orbit coupling, the gap in r²SCAN of a halide of Tl or Pb is typically about 10% too narrow.", "With spin–orbit coupling a gap in r²SCAN is usually too narrow, so it needn't be nearer the real one than the gap without."], "caution": "Some of these results are doubtful; see the notes after them.", "values": {"sites": {"K": {"Vzz_1e21_V_per_m2": 1.51, "asymmetry": 0.51, "Vzz_axis": "along b", "isotope": "39K", "quadrupole_coupling_size_MHz": 2.2, "highest_NQR_line_MHz": 1.14}, "Pb": {"Vzz_1e21_V_per_m2": 15.5, "asymmetry": 0.55}, "F1": {"Vzz_1e21_V_per_m2": -1.93, "asymmetry": 0.98}, "F2": {"Vzz_1e21_V_per_m2": 2.2, "asymmetry": 0.05}}}, "structure": {"cell": {"a": 6.491, "b": 10.752, "c": 3.853}, "sites": [["K", "4g", 0.0642, 0.3168, 0], ["Pb", "2b", 0, 0, 0.5], ["F", "4g", 0.2309, 0.0433, 0], ["F", "4h", 0.1539, 0.7953, 0.5]], "relaxed_in": "r²SCAN", "starting_structure": "a calculated one from the Alexandria database"}, "ground_state": {"method": "r²SCAN", "program": "dft", "energy_above_hull_meV_per_atom": 14, "magnetic_order": "none"}, "notes_on_the_results": {"notes": ["Where the asymmetry is near 1, Vzz's sign and axis say little."]}, "run_times": {"this_property": ["r²SCAN single point with electric field gradients (14 atoms, 144 k-points): 30 s on 4 vCPUs (Intel Xeon)."]}}